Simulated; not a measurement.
{"formula": "YMgTl", "space_group": "P-62m", "property": "plasma frequency and Fermi velocity", "method": {"name": "r²SCAN", "program": "The DFT code and BoltzTraP2 26.3.1", "known_error": "In our tests on 28 metals, its plasma frequencies missed the measured ones by 13% in the median and were mostly too high, most of all in the magnets Fe and FeSn, at 1.7 and 2.6 times the measured."}, "notes": ["BoltzTraP2 interpolated the bands from 1220 irreducible k-points. The sums over the Fermi surface are at 300 K, without spin–orbit coupling. The plasma frequency is Drude's, unscreened. All electrons are taken to have one mean free path λ, which isn't calculated. Correlations that make electrons heavier are left out."], "caution": "Some of these results are doubtful; see the notes after them.", "structure": {"cell": {"a": 7.539, "c": 4.63}, "sites": [["Y", "3f", 0.429, 0, 0], ["Mg", "3g", 0.7571, 0, 0.5], ["Tl", "1a", 0, 0, 0], ["Tl", "2d", "1/3", "2/3", 0.5]], "relaxed_in": "r²SCAN", "starting_structure": "a measured one from the Crystallography Open Database"}, "values": {"plasma_frequency_eV": 1.43, "rms_fermi_velocity_1e5_m_per_s": 4.58, "resistivity_times_mean_free_path_1e-16_ohm_m2": 117, "lowest_plasma_frequency_eV": 1.09, "highest_plasma_frequency_eV": 1.93, "resistivity_times_mean_free_path_along_best_axis_1e-16_ohm_m2": 66.4, "resistivity_times_mean_free_path_along_worst_axis_1e-16_ohm_m2": 189}, "ground_state": {"method": "r²SCAN", "program": "dft", "energy_above_hull_meV_per_atom": 0, "magnetic_order": "none"}, "notes_on_the_results": {"notes": ["The plasma frequency is 1.09 eV in the ab plane and 1.93 along c, with a root mean square of 1.43. On their own k-mesh, these sums have 0.094 states per eV and atom at the Fermi level.", "The resistivity times λ is 189 × 10⁻¹⁶ Ω m² in the ab plane and 66.4 along c, with a harmonic mean of 117.", "In this method it has few carriers, whose number rests on a slight overlap of the bands, so these figures are only rough."]}, "run_times": {"this_property": ["r²SCAN single point with band energies (9 atoms, 243 k-points, bands at 42 k-points): 22 s on 4 vCPUs (AMD EPYC).", "r²SCAN single point with band energies, 8 runs (9 atoms, 243 k-points): from 10 s (bands at 96 k-points) to 46 s (bands at 1,220 k-points) on 16 vCPUs (AMD EPYC), summing to 2.9 min.", "BoltzTraP2, band interpolation and Boltzmann transport, 5 runs (9 atoms, 6 bands): from 4 s (42 irreducible k-points) to 18 s (1,220 irreducible k-points) on 4 vCPUs (AMD EPYC), summing to 35 s.", "Together these used 50 vCPU-minutes."]}}